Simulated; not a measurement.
{"formula": "K2Ag2NiCl6", "space_group": "C2/m", "property": "relaxed structure and formation energy", "method": {"name": "r²SCAN+U+rVV10 (U = 2.4 eV on Ni)", "program": "dft", "known_error": "On oxides and halides with a U in our tests, it missed measured formation enthalpies by 0.03 eV per atom and volumes by 2% on average. Its competing phases and elements may have used any of our builds. Put on one zero, their energies agreed within 0.13 meV per atom in nine of ten, but about one magnetic run in fifty ended in another state."}, "notes": ["A learned potential took the relaxation's first steps, and DFT finished it. No distortion of lower symmetry was looked for, except any that an order of spins or orbitals brings, so the crystal may be unstable against one.", "The hull is built from a list of measured and predicted phases of these elements, in the same method. Most of those were relaxed by a learned potential and then loosely by DFT, which in a few left the potential's cell as it was.", "The energies of the metals with a U, and of O₂, F₂ and Cl₂, each have a shift that is fitted to measured formation enthalpies.", "A label such as Cl1 counts that element's sites, in the structure's order.", "The formation energy is relative to bcc K, fcc Ag, Ni's fitted energy and Cl₂'s fitted energy.", "Our list of phases has no other structure of this formula, so none was compared.", "In our tests on five chlorides and bromides, the gap in r²SCAN with a U was up to 1.5 eV too narrow.", "r²SCAN+U+rVV10 can choose the wrong magnetic order, or give one to a crystal that really has none."], "caution": "Some of these results are doubtful; see the notes after them.", "structure": {"cell": {"a": 7.448, "b": 12.658, "c": 6.652, "beta": 101.41}, "sites": [["K", "4g", 0, 0.3347, 0], ["Ag", "4h", 0, 0.1224, 0.5], ["Ni", "2a", 0, 0, 0], ["Cl", "4i", 0.229, 0, 0.7915], ["Cl", "8j", 0.1737, 0.1378, 0.2221]], "relaxed_in": "r²SCAN+U+rVV10 (U = 2.4 eV on Ni)", "before_relaxation": {"source": "a calculated one from the Alexandria database", "space_group": "C2/m", "cell": {"a": 7.607, "b": 13.099, "c": 6.881, "beta": 97.68}, "sites": [["K", "4g", 0, 0.3367, 0], ["Ag", "4h", 0, 0.1148, 0.5], ["Ni", "2a", 0, 0, 0], ["Cl", "4i", 0.233, 0, 0.7966], ["Cl", "8j", 0.1549, 0.1347, 0.21]]}}, "values": {"formation_energy_eV_per_atom": -1.249, "energy_above_hull_meV_per_atom": 76, "band_gap_eV": 2.52, "gap_is_direct": true, "least_direct_gap_eV": 2.52, "density_g_per_cm3": 3.05, "volume_Å3_per_atom": 27.94, "magnetic_order": "ferromagnetic", "kind_of_order_is_decided_in_this_method": false, "net_moment_μB_per_formula_unit": 2.0, "dimensions_of_bonding": 3, "is_polar": false, "nearest_neighbours_Å": {"Ni–Cl": 2.4, "Ag–Cl": 2.46, "K–Cl": 3.04}, "neighbours": {"K": "6 Cl (2 at 3.04, 2 at 3.05 and 2 at 3.10 Å)", "Ag": "4 Cl (2 at 2.46 and 2 at 2.79 Å, the nearest two 171° apart) and 1 Ag at 3.10 Å [AgCl₄, with angles of 82, 103, 112 and 171°]", "Ni": "6 Cl (2 at 2.40 and 4 at 2.48 Å) [NiCl₆ octahedron]", "Cl1": "1 Ni at 2.40 Å, 2 Ag at 2.79 Å and 2 K at 3.04 Å", "Cl2": "1 Ag at 2.46 Å, 1 Ni at 2.48 Å (Ag–Cl–Ni 96°) and 2 K at 3.05 and 3.10 Å"}, "shortest_distances_of_other_pairs_Å": {"Ag–Ni": 3.67}, "lowest_mixture_of_other_formulas": [{"formula": "KNiCl3", "space_group": "P6_3cm", "share_of_atoms": 0.455, "formation_energy_eV_per_atom": -1.53, "structure_is_from": "the Materials Project"}, {"formula": "AgCl", "space_group": "Fm-3m", "share_of_atoms": 0.364, "formation_energy_eV_per_atom": -0.617, "structure_is_from": "the Materials Project"}, {"formula": "KCl", "space_group": "Fm-3m", "share_of_atoms": 0.182, "formation_energy_eV_per_atom": -2.232, "structure_is_from": "the Materials Project"}], "energy_above_that_mixture_meV_per_atom": 76}, "notes_on_the_results": {"notes": ["Another state ties with parallel spins, which are shown by convention.", "The lowest orders that were compared lie within 1 meV per magnetic atom of each other, so in this method the crystal would order only below about 10 K, if at all, unless other pairs of spins couple more strongly.", "Through its 4 Cl, Ag shares edges with 1 Ag and 2 Ni. Through its 6 Cl, Ni shares edges with 4 Ag. That count leaves out K.", "The magnetic order is undecided, since the lowest states are too close to rank with confidence.", "The gap depends on the order: in r²SCAN+U+rVV10 and on the same k-points, another state, with opposed spins and no net moment, has a gap that is 0.06 eV wider.", "Occupations of the d shells' natural orbitals, out of 1 for each spin, with U = 2.4 eV on Ni: Ni, majority 1.00 × 5 and minority 1.00 × 3, 0.17, 0.15.", "The band gap is direct, at the zone-boundary point k = (0, 1, 0.5). Both edges of the gap belong to the minority spin. Here k is in the reciprocal axes of the conventional cell."]}, "run_times": {"relaxation_and_ground_state": ["The learned potential PET-OMat, first guess at the structure, which DFT may not use (11 atoms): 13 s on 4 vCPUs (Intel Xeon).", "r²SCAN+U+rVV10 single point, 7 runs (11 atoms): from 10 s (3×3×3 k-mesh, light settings) to 23 s (36 k-points, spin-polarised, light settings) on 4 vCPUs (Intel Xeon), summing to 2.0 min.", "r²SCAN+U+rVV10 single point, 7 runs (spin-polarised): from 11 s (22 atoms, 18 k-points, light settings) to 51 s (22 atoms, 75 k-points) on 16 vCPUs (Intel Xeon), summing to 2.4 min.", "r²SCAN+U+rVV10 relaxation, 2 runs (11 atoms, 36 k-points, spin-polarised): 9 s (2 steps) and 18 s (7 steps) on 16 vCPUs (Intel Xeon).", "r²SCAN+U+rVV10 single point with band energies, 2 runs (11 atoms, 150 k-points, spin-polarised): 21 s (bands at 20 k-points) and 36 s (bands at 80 k-points) on 16 vCPUs (Intel Xeon).", "Together these used 70 vCPU-minutes."]}}